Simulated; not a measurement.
{"formula": "Na2SnS3·7H2O", "space_group": "P-1", "property": "orbital make-up of the electronic states", "method": {"name": "r²SCAN+rVV10, with Löwdin's projections of the states", "program": "our DFT code", "known_error": "In our tests on 61 crystals, our DFT code and VASP agreed within 0.05 eV on a centre and 1 point on a share nine times in ten, but another choice of orbitals often changes a share by 10 to 60% of itself, and typically moves a centre by 0.1 eV, or by 0.3 for an early metal's d and 0.7 for a metal's p."}, "notes": ["Our DFT code projects the states on free atoms' orbitals, made orthogonal by Löwdin's method, and our own script averages over energy, so counts and shares are approximate.", "A shell's centre is the mean energy of the middle 80% of its filled states, over all its element's atoms, and its marks are the means around their 10% and 90% points. Its count includes its share of the bonds, so a formally empty shell has one too.", "Energies are from the valence-band top, and states are counted down to −12 eV, or −17 for Sn 5s. A shell may have gaps between its marks, so its centre is a mean and needn't be a level. Weight in a distant band can pull a mark far out, and the centre too.", "The shares of the highest filled and the lowest empty state are means over any states that are degenerate with them. Those within 0.3 eV can differ, since a flatter band nearby can outweigh that state.", "The rest of the states lies in shells that aren't named, such as most elements' outer s, or in no orbital, as between the atoms. Most metals' empty p shells aren't projected on, so their neighbours' counts and shares take in part of that weight.", "These states are calculated without spin–orbit coupling, which would split Sn 5p.", "The remaining notes are on the crystal's structure and ground state.", "The gap in r²SCAN+rVV10 is typically 20 to 30% too narrow, by our tests."], "caution": "Some of these results are doubtful; see the notes after them.", "values": {"filled_shells": {"Sn 5s": {"electrons_per_atom": 1.2, "centre_eV": -7.65, "lower_mark_eV": -12.9, "upper_mark_eV": -5.0}, "Sn 5p": {"electrons_per_atom": 1.9, "centre_eV": -4.71, "lower_mark_eV": -11.5, "upper_mark_eV": -1.6}, "O 2p": {"electrons_per_atom": 5.0, "centre_eV": -4.33, "lower_mark_eV": -7.8, "upper_mark_eV": -1.9}, "H 1s": {"electrons_per_atom": 0.4, "centre_eV": -7.23, "lower_mark_eV": -8.3, "upper_mark_eV": -4.0}, "S 3p": {"electrons_per_atom": 4.8, "centre_eV": -1.13, "lower_mark_eV": -3.9, "upper_mark_eV": -0.1}}, "shares_within_0.3_eV_of_the_valence_band_top_percent": {"S 3p": 89, "O 2p": 6, "H 1s": 2, "Sn 5p": 1, "the rest": 2}, "shares_within_0.3_eV_of_the_conduction_band_bottom_percent": {"S 3p": 44, "Sn 5s": 35, "H 1s": 5, "Sn 5p": 2, "O 2p": 2, "the rest": 13}, "shares_of_the_highest_filled_state_percent": {"S 3p": 91, "O 2p": 6, "H 1s": 1, "the rest": 1}, "shares_of_the_lowest_empty_state_percent": {"S 3p": 32, "Sn 5s": 30, "H 1s": 10, "O 2p": 1, "Sn 5p": 1, "the rest": 25}}, "structure": {"cell": {"a": 6.902, "b": 9.595, "c": 10.104, "alpha": 92.22, "beta": 92.7, "gamma": 106.87}, "sites": [["Na", "2i", 0.0981, 0.4737, 0.1575], ["Na", "2i", 0.2906, 0.3674, 0.4432], ["Sn", "2i", 0.4332, 0.0953, 0.8804], ["O", "2i", 0.0335, 0.2147, 0.5648], ["O", "2i", 0.0474, 0.3592, 0.9377], ["O", "2i", 0.1621, 0.2563, 0.2336], ["O", "2i", 0.1688, 0.5696, 0.3815], ["O", "2i", 0.2459, 0.656, 0.8023], ["O", "2i", 0.4156, 0.4868, 0.6478], ["O", "2i", 0.4971, 0.7856, 0.5074], ["H", "2i", 0.0376, 0.1784, 0.2458], ["H", "2i", 0.0385, 0.7407, 0.0579], ["H", "2i", 0.0706, 0.8555, 0.4911], ["H", "2i", 0.0643, 0.618, 0.3918], ["H", "2i", 0.0901, 0.1548, 0.6221], ["H", "2i", 0.1833, 0.3504, 0.9239], ["H", "2i", 0.2417, 0.2065, 0.1838], ["H", "2i", 0.2644, 0.756, 0.777], ["H", "2i", 0.2908, 0.6456, 0.4162], ["H", "2i", 0.3271, 0.6626, 0.8861], ["H", "2i", 0.3492, 0.5514, 0.6927], ["H", "2i", 0.4319, 0.1392, 0.5511], ["H", "2i", 0.4411, 0.8389, 0.5722], ["H", "2i", 0.444, 0.4292, 0.7201], ["S", "2i", 0.255, 0.9753, 0.6833], ["S", "2i", 0.2598, 0.98, 0.074], ["S", "2i", 0.5038, 0.3466, 0.9167]], "relaxed_in": "r²SCAN+rVV10", "starting_structure": "a calculated one from the Alexandria database"}, "ground_state": {"method": "r²SCAN+rVV10", "program": "our DFT code", "energy_above_hull_meV_per_atom": 6, "magnetic_order": "none"}, "notes_on_the_results": {"notes": ["What a shell has below the lowest energy that is counted, as in the 2s bands of N, O and F, is left out, so its count can be short. That limit may run through a band here, so the marks and centres of Sn 5p may depend on it."]}, "run_times": {"this_property": ["Our DFT code, r²SCAN+rVV10 single point with density of states (54 atoms, 36 k-points, 324-point k-mesh for the density of states): 2.9 min on 16 vCPUs (Intel Xeon)."]}}